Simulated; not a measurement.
{"formula": "Sc4SiTe3", "space_group": "I4/mmm", "property": "Bader charges", "method": {"name": "r²SCAN, with Bader's analysis of the density", "program": "our DFT code", "known_error": "In our tests on over 100 crystals, our DFT code's and VASP's mean charges of an element differed by 0.01 e in the median, and by about 0.3 e at most, in perchlorates, where our DFT code's match a calculation with all the electrons."}, "notes": ["Sites are numbered by element in the order of the structure's list, and are given only where an element's atoms differ by 0.05 e or more.", "A Bader charge is not an oxidation state: in a salt it's usually smaller, and in an alloy it also counts how the atoms share the space.", "Our own script averages the atoms' charges, and gives any maximum of the density on a bond between two like atoms of a non-metal or metalloid to those atoms.", "Electrons between the atoms, as in an electride, count as an atom's unless the density has a maximum there.", "The values leave out spin–orbit coupling."], "structure": {"cell": {"a": 5.769, "c": 11.734}, "sites": [["Sc", "4c", 0, 0.5, 0], ["Sc", "4e", 0, 0, 0.2231], ["Si", "2a", 0, 0, 0], ["Te", "2b", 0, 0, 0.5], ["Te", "4d", 0, 0.5, 0.25]], "relaxed_in": "r²SCAN", "starting_structure": "a calculated one from the Alexandria database"}, "values": {"mean_charges_e": {"Sc": 1.55, "Si": -1.98, "Te": -1.41}, "charges_of_unlike_sites_e": {"Te1": -1.36, "Te2": -1.43}, "mean_basin_volumes_Å3": {"Sc": 12.3, "Si": 33.9, "Te": 37.3}}, "ground_state": {"method": "r²SCAN", "program": "our DFT code", "energy_above_hull_meV_per_atom": 55, "magnetic_order": "none"}, "notes_on_the_results": {"notes": ["The remaining notes are on the crystal's structure and ground state.", "Another structure of this formula, one from Alexandria in space group P2/c, lies 50 meV per atom below the crystal."]}, "run_times": {"this_property": ["Our DFT code, r²SCAN single point with Bader charges (8 atoms, 432 k-points): 21 s on 4 vCPUs (AMD EPYC)."]}}